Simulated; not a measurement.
{"formula": "La2MgIr2", "space_group": "P4/mbm", "property": "electric field gradients and quadrupole couplings", "method": {"name": "r²SCAN", "program": "dft", "known_error": "These runs use's own PAW data, which differ from the ground state's."}, "notes": ["The gradients are for atoms at rest. Vzz is the tensor's principal value of largest size. A coupling is the size of eQVzz/h, for the isotope's tabulated quadrupole moment Q (Stone, IAEA, INDC(NDS)-0833, 2021).", "Spin–orbit coupling is left out, which can move the gradients at and beside Ir. In our tests it moved some heavy elements' by next to nothing, and Bi's in Bi₂Se₃ by over half."], "caution": "Some of these results are doubtful; see the notes after them.", "values": {"sites": {"La": {"Vzz_1e21_V_per_m2": -6.77, "asymmetry": 0.52, "isotope": "139La", "quadrupole_coupling_size_MHz": 33.7, "highest_NQR_line_MHz": 7.02}, "Mg": {"Vzz_1e21_V_per_m2": 1.84, "asymmetry": 0.0, "isotope": "25Mg", "quadrupole_coupling_size_MHz": 8.86, "highest_NQR_line_MHz": 2.66}, "Ir": {"Vzz_1e21_V_per_m2": 15.4, "asymmetry": 0.64, "Vzz_axis": "along c", "isotope": "191Ir", "quadrupole_coupling_size_MHz": 304, "highest_NQR_line_MHz": 162}}}, "structure": {"cell": {"a": 7.762, "c": 3.918}, "sites": [["La", "4g", 0.1603, 0.6603, 0], ["Mg", "2b", 0, 0, 0.5], ["Ir", "4h", 0.3525, 0.8525, 0.5]], "relaxed_in": "r²SCAN", "starting_structure": "a calculated one from the Open Quantum Materials Database"}, "ground_state": {"method": "r²SCAN", "program": "dft", "energy_above_hull_meV_per_atom": 98, "magnetic_order": "none"}, "notes_on_the_results": {"notes": ["By Löwdin's projections in the DFT code, Ir's d orbitals hold 8.28 electrons, and dxy + dx²−y² − (dxz + dyz)/2 − dz² is +0.01, with z along the axis of Vzz. These counts move charge from anions to cations, so they compare only between sites with like neighbours, and to about 0.03 electron. A positive imbalance makes Vzz more positive, but uneven p orbitals, which aren't counted, often outweigh it.", "The gradient at Ir is less sure than the known error says.", "At La and Mg, a coarser mesh of k-points may change the gradient by up to a quarter, or by 0.04 × 10²¹ V/m² where it is small.", "The remaining notes are on the crystal's structure and ground state.", "Another structure of this formula, one from Alexandria in space group C2/c, lies 69 meV per atom below the crystal.", "Spin–orbit coupling takes the ground state's density of states at the Fermi level from 0.16 to 0.22 per eV per atom."]}, "run_times": {"this_property": ["r²SCAN single point with electric field gradients (10 atoms, 1,664 k-points): 2.6 min on 4 vCPUs (Intel Xeon).", "r²SCAN single point with electric field gradients on a coarser k-mesh as a check (10 atoms, 784 k-points): 79 s on 4 vCPUs (Intel Xeon).", "r²SCAN single point (10 atoms, 400 k-points): 47 s on 4 vCPUs (Intel Xeon).", "Together these used 19 vCPU-minutes."]}}